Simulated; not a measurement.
{"formula": "K3CoBr6", "space_group": "P2_1/c", "property": "magnetic ground state among collinear orders", "method": {"name": "r²SCAN+U+rVV10 (U = 2.3 eV on Co)", "program": "dft", "known_error": "On oxides and halides with a U in our tests, it told rightly whether a magnet has a net moment or is an antiferromagnet in 158 of 184, missed measured ordered moments by 0.3 μB on average, and gave an order to 10 of 11 that really have none. Its competing phases and elements may have used any of our builds. Put on one zero, their energies agreed within 0.13 meV per atom in nine of ten, but about one magnetic run in fifty ended in another state."}, "notes": ["The moments are spins alone, and a site's is that within a sphere whose radius is about 0.4 of its atom's shortest bond.", "A label such as Br1 counts that element's sites, in the structure's order.", "In our tests on five chlorides and bromides, the gap in r²SCAN with a U was up to 1.5 eV too narrow."], "caution": "Some of these results are doubtful; see the notes after them.", "structure": {"cell": {"a": 7.284, "b": 8.049, "c": 12.928, "beta": 123.42}, "sites": [["K", "2a", 0, 0, 0], ["K", "4e", 0.2963, 0.0928, 0.7592], ["Co", "2d", 0.5, 0, 0.5], ["Br", "4e", 0.1669, 0.03, 0.2808], ["Br", "4e", 0.2618, 0.6586, 0.0531], ["Br", "4e", 0.405, 0.2219, 0.0587]], "relaxed_in": "r²SCAN+U+rVV10 (U = 2.3 eV on Co)", "starting_structure": "a guess, made by putting other elements into a known structure and scaling its cell"}, "values": {"magnetic_order": "antiferromagnetic", "kind_of_order_is_decided_in_this_method": false, "net_moment_μB_per_formula_unit": 0.0, "site_moments_μB": {"Co": [2.9, -2.9], "Br1": [0.12, -0.12], "Br2": [0.13, -0.13], "Br3": [0.1, -0.1]}, "list_of_orders": [{"order": "the ground state's order (spins opposed in all of the Co–Co pairs at 7.28 Å and none at 7.61 Å)", "energy_meV_per_magnetic_atom": -0.7}, {"order": "spins opposed in all of the Co–Co pairs at 7.28 Å and all at 7.61 Å", "energy_meV_per_magnetic_atom": -0.3}, {"order": "spins opposed in none of the Co–Co pairs at 7.28 Å and half at 7.61 Å", "energy_meV_per_magnetic_atom": -0.1}, {"order": "parallel spins", "energy_meV_per_magnetic_atom": 0}]}, "ground_state": {"method": "r²SCAN+U+rVV10", "program": "dft", "energy_above_hull_meV_per_atom": 106}, "notes_on_the_results": {"notes": ["By their coarse meshes of k-points, the list's energies can be several meV off.", "The magnetic order is undecided, since the lowest states are too close to rank with confidence. One of them has a net moment of 4.0 μB per formula unit, and the values are for another. Spins are opposed in all of the Co–Co pairs at 7.28 Å and in none at 7.61 Å. The spins form alternating (100) layers, 6.1 Å apart. With its spins parallel, the net moment is 4.00 μB per formula unit, which counts the spin outside the spheres too. The spins lie 7.3 Å or more apart and hardly couple, so they would be paramagnetic at all but the lowest temperatures.", "This is the lowest state found from 11 collinear starts. The list's distances and energies, per Co, are from rougher runs with fewer k-points, on one structure close to the final one. With the two compared states relaxed and with the full k-points, this state lies 0.7 meV per Co below parallel spins. In the rougher runs, an opposed order at −0.3 meV per Co has a gap in r²SCAN+U+rVV10 that is 0.07 eV wider than parallel spins'. The list leaves out further states, from +0.3 up.", "The electrons with a U may settle in several states, and this is the lowest that a search found in this cell."]}}